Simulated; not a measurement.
{"formula": "ScIr3B2", "space_group": "P6/mmm", "property": "Raman spectrum", "method": {"name": "harmonic modes at Γ, from force constants by displacements in r²SCAN", "program": "The DFT code, with our own scripts for the modes and their symmetries", "known_error": "In our tests on 8 metals, half of 23 measured Raman lines were met within 2.1%, but three were 13 to 15% off."}, "notes": ["Only a few kinds of bond are examined in naming a mode's motion, so it may also stretch others.", "The lines' areas aren't calculated.", "The magnetic order has less symmetry than the atoms, and the modes are averaged over its domains, so any splitting that it causes is left out.", "Scattering by magnons is left out.", "The k-points can move a metal's low modes far: in our tests a denser mesh raised one by half in one metal, and made a large imaginary one real in another.", "The values leave out spin–orbit coupling.", "The remaining notes are on the crystal's structure and ground state.", "r²SCAN can give a metal moments that are too large, or that the real one lacks, and can choose the wrong order."], "caution": "Some of these results are doubtful; see the notes after them.", "values": {"lines_allowed_by_symmetry": 1, "strongest_line_cm-1": 689, "strongest_line_percent_of_area": null, "strongest_line_efficiency_1e-9_per_cm_per_sr": null, "total_efficiency_1e-9_per_cm_per_sr": null, "lines": [{"frequency_cm-1": 689, "symmetry": "E2g", "kinetic_energy_and_motion": "B 100%; stretches Ir–B"}], "optical_modes_by_where_symmetry_allows_them": {"Raman": "E2g", "infrared": "2A2u + 3E1u", "neither Raman nor infrared": "B1g + B1u + B2u + E2u"}}, "structure": {"cell": {"a": 5.54, "c": 2.901}, "sites": [["Sc", "1a", 0, 0, 0], ["Ir", "3g", 0.5, 0, 0.5], ["B", "2c", "1/3", "2/3", 0]], "relaxed_in": "r²SCAN", "starting_structure": "a calculated one from the Materials Project"}, "ground_state": {"method": "r²SCAN", "program": "dft", "energy_above_hull_meV_per_atom": 57, "magnetic_order": "antiferromagnetic", "kind_of_order_is_decided_in_this_method": false}, "notes_on_the_results": {"notes": ["In r²SCAN the crystal has no gap, so any laser would be in resonance.", "The lowest frequency is too near zero to tell whether the crystal would distort, since for such a vibration a real one under 59 cm⁻¹ can't be told from an imaginary one.", "An imaginary mode, B1u at 42i cm⁻¹, isn't Raman-active, and so isn't among the lines.", "Its harmonic spectrum, by frozen waves, has a mode of 40i cm⁻¹ at Γ, so the crystal may distort at 0 K, and all of this is for the undistorted structure. r²SCAN can invent an imaginary mode in a magnetic metal: in our test it gave a stable ferromagnet (hcp Co) a large one, in two programs.", "The remaining notes are on the crystal's structure and ground state.", "The magnetic order is undecided, since the lowest states are too close to rank with confidence."]}, "run_times": {"this_property": ["r²SCAN finite-difference Γ-point phonons with their ground state (12 atoms, 560 k-points, spin-polarised): 10 min on 16 vCPUs (AMD EPYC)."]}}